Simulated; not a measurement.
{"material": "GaN with Ca on 25% of the cation sites and Ti on 25% of the cation sites, stress-free", "series": ["GaN with 12 X on cation sites and 12 Ti on cation sites, in a cell of 48 formula units, stress-free: the element X changes", "GaN with n Ca on cation sites and n Ti on cation sites, in a cell of 48 formula units, stress-free: the number n changes", "GaN with 12 Ca on cation sites and 12 X on cation sites, in a cell of 48 formula units, stress-free: the element X changes"], "method": "Plane-wave PAW DFT in our DFT code, with static nuclei, in a neutral periodic cell of 48 formula units, Ga24Ca12Ti12N48. Structures were searched with the learned potential PET-MAD, which also proposed the steps, and relaxed on r²SCAN+rVV10's forces at the k-point (¼, ¼, ¼). Values in r²SCAN, PBEsol and LDA are each relaxed again in that functional, on its own lattice, and HSE06's are single points on the r²SCAN+rVV10 structures. Energies, gaps and charges are taken on four k-points that include Γ, after a search for lower electronic states, which also tries spin in the main method, and in the others if the gap is narrow. A gap is between the last filled and the first empty level there, a defect's included. The smooth cutoff is centred at 570 eV, or 510 eV in HSE06. The cell's size and c/a are free, and it keeps its hexagonal or cubic shape. The cations are in one fixed quasi-random arrangement. Coordinations are Hoppe's effective ones, with their weighted bond lengths. The layered structure is the wurtzite's own cell, relaxed with each column's mean buckling held at zero, so it needn't be a minimum. Rock salt and zinc blende have a quasi-random arrangement of their own. Two cells' levels are lined up by the mean electrostatic potential at their N atoms. There is no vibrational, surface or interface energy.", "known_errors": ["The checks against measurements give mean differences, for r²SCAN+rVV10 unless another method is named. Our marks were set beforehand. A value's is in brackets, and changes between compositions or stresses have to be within 50% of their size, with 80% going the right way.", "The lattice constant a, against AlScN and GaScN films: 0.8% off on 13 values (mark 1%); the changes are 31% off; 9 of 9 go the right way. This met our marks.", "The ratio c/a, against AlScN, AlBN, GaScN and ZnMgO films: 0.9% off on 20 values (mark 1.5%); the changes are 33% off; 12 of 12 go the right way. This met our marks.", "The HSE06 gap, against AlScN, AlBN, AlYN and ZnMgO films: 12% off on 13 values (mark 10%); the changes are 39% off; 7 of 8 go the right way. This missed our marks.", "The dopant's share past which rock salt is lower than wurtzite, against where it first appears in films: 33% off on 4 values (mark 25%). This missed our marks. It's 49% against 35 to 40% in AlScN, 37% against 58% in ZnMgO, and 19% against 30% in AlCrN.", "Other dopants weren't checked, nor the effects of vacancies or strain.", "VASP's r²SCAN+rVV10 differs by 1% on 7 energies (of 339 meV per formula unit on average).", "In undoped crystals, on 33 energies (of 350 meV per formula unit on average), the differences from the RPA are 3% for r²SCAN+rVV10, 5% for r²SCAN, 9% for PBEsol, 6% for LDA and 4% for HSE06.", "A doped cell's stress-free phases are searched twice, the second time harder. So a lower form may remain.", "Another quasi-random arrangement of the dopants changed 36 energies between phases by 5% on average, and 27 meV per formula unit at most."], "energy_over_the_wurtzite_phase_meV_per_formula_unit": {"layered hexagonal (held flat)": {"r²SCAN+rVV10": 190.7, "r²SCAN": 201.9, "PBEsol": 168.2, "LDA": 161.8, "HSE06": 207.5, "methods_agree_on_the_sign": "yes"}, "rock salt": {"r²SCAN+rVV10": 240.4, "r²SCAN": 283.4, "PBEsol": 219.7, "LDA": 200.8, "HSE06": 304.3, "methods_agree_on_the_sign": "yes"}, "zinc blende": {"r²SCAN+rVV10": 115.0, "r²SCAN": 113.8, "PBEsol": 105.6, "LDA": 107.9, "HSE06": 117.8, "methods_agree_on_the_sign": "yes"}}, "lowest_of_these": {"r²SCAN+rVV10": "wurtzite", "r²SCAN": "wurtzite", "PBEsol": "wurtzite", "LDA": "wurtzite", "HSE06": "wurtzite"}, "changes": {"from": "GaN, stress-free", "the layered hexagonal (held flat) phase's energy over the wurtzite phase's, in meV per formula unit": {"r²SCAN+rVV10": -299.5, "r²SCAN": -293.5, "PBEsol": -299.9, "LDA": -325.2, "HSE06": -282.2, "methods_agree_on_the_sign": "yes"}, "the rock salt phase's energy over the wurtzite phase's, in meV per formula unit": {"r²SCAN+rVV10": -650.9, "r²SCAN": -663.7, "PBEsol": -640.8, "LDA": -679.8, "HSE06": -650.8, "methods_agree_on_the_sign": "yes"}, "the zinc blende phase's energy over the wurtzite phase's, in meV per formula unit": {"r²SCAN+rVV10": 101.3, "r²SCAN": 99.8, "PBEsol": 94.0, "LDA": 97.1, "HSE06": 98.9, "methods_agree_on_the_sign": "yes"}, "the wurtzite phase's gap, in eV": {"r²SCAN+rVV10": -0.56, "r²SCAN": -0.54, "PBEsol": -0.34, "LDA": -0.61, "HSE06": -0.6, "methods_agree_on_the_sign": "yes"}, "the wurtzite phase's last filled and first empty levels, in eV": {"HSE06": [0.05, -0.55]}}, "phases": {"wurtzite": {"search": "PET-MAD relaxed 51 starts, of which 51 kept this phase, and r²SCAN+rVV10 refined 2.", "r²SCAN+rVV10": {"a_A": 3.371, "c_A": 5.237, "c_over_a": 1.554, "mean_u": 0.3905, "least_and_most_buckling_of_a_column_A": [0.18, 0.76], "volume_per_cation_site_A3": 25.77, "by_element": {"Ga": {"coordination": 3.9, "bond_A": 1.961, "bader_charge_e": 1.63}, "Ca": {"coordination": 4.1, "bond_A": 2.311, "bader_charge_e": 1.46}, "Ti": {"coordination": 3.7, "bond_A": 1.917, "bader_charge_e": 2.0}, "N": {"coordination": 3.3, "bond_A": 1.965, "bader_charge_e": -1.68}}}, "r²SCAN": {"a_A": 3.377, "c_A": 5.257}, "PBEsol": {"a_A": 3.369, "c_A": 5.235}, "LDA": {"a_A": 3.338, "c_A": 5.179}, "gap_eV": {"r²SCAN+rVV10": 1.81, "r²SCAN": 1.82, "PBEsol": 1.55, "LDA": 1.52, "HSE06": 2.66}}, "layered hexagonal (held flat)": {"r²SCAN+rVV10": {"a_A": 3.531, "c_A": 4.579, "c_over_a": 1.297, "mean_u": 0.5, "least_and_most_buckling_of_a_column_A": [0.0, 0.0], "volume_per_cation_site_A3": 24.72, "by_element": {"Ga": {"coordination": 3.9, "bond_A": 1.995, "bader_charge_e": 1.64}, "Ca": {"coordination": 4.8, "bond_A": 2.31, "bader_charge_e": 1.43}, "Ti": {"coordination": 4.1, "bond_A": 1.973, "bader_charge_e": 2.03}, "N": {"coordination": 3.6, "bond_A": 2.019, "bader_charge_e": -1.69}}}, "r²SCAN": {"a_A": 3.537, "c_A": 4.602}, "PBEsol": {"a_A": 3.532, "c_A": 4.564}, "LDA": {"a_A": 3.501, "c_A": 4.508}, "gap_eV": {"r²SCAN+rVV10": 1.12, "r²SCAN": 1.13, "PBEsol": 0.85, "LDA": 0.79, "HSE06": 1.91}, "last_filled_and_first_empty_levels'_shifts_from_the_wurtzite_phase_eV": {"HSE06": [0.29, -0.46]}}, "rock salt": {"search": "PET-MAD relaxed 59 starts, of which 59 kept this phase, and r²SCAN+rVV10 refined 3.", "r²SCAN+rVV10": {"a_A": 4.453, "volume_per_cation_site_A3": 22.08, "by_element": {"Ga": {"coordination": 4.4, "bond_A": 2.04, "bader_charge_e": 1.63}, "Ti": {"coordination": 4.8, "bond_A": 2.04, "bader_charge_e": 2.06}, "Ca": {"coordination": 5.8, "bond_A": 2.399, "bader_charge_e": 1.44}, "N": {"coordination": 4.1, "bond_A": 2.071, "bader_charge_e": -1.69}}}, "r²SCAN": {"a_A": 4.472}, "PBEsol": {"a_A": 4.445}, "LDA": {"a_A": 4.4}, "gap_eV": {"r²SCAN+rVV10": 1.86, "r²SCAN": 1.91, "PBEsol": 1.51, "LDA": 1.45, "HSE06": 2.65}, "last_filled_and_first_empty_levels'_shifts_from_the_wurtzite_phase_eV": {"HSE06": [-0.06, -0.07]}}, "zinc blende": {"search": "PET-MAD relaxed 51 starts, of which 51 kept this phase, and r²SCAN+rVV10 refined 2.", "r²SCAN+rVV10": {"a_A": 4.697, "volume_per_cation_site_A3": 25.91, "by_element": {"Ga": {"coordination": 3.9, "bond_A": 1.966, "bader_charge_e": 1.6}, "Ti": {"coordination": 3.8, "bond_A": 1.926, "bader_charge_e": 2.0}, "Ca": {"coordination": 3.9, "bond_A": 2.276, "bader_charge_e": 1.44}, "N": {"coordination": 3.4, "bond_A": 1.975, "bader_charge_e": -1.66}}}, "r²SCAN": {"a_A": 4.708}, "PBEsol": {"a_A": 4.694}, "LDA": {"a_A": 4.649}, "gap_eV": {"r²SCAN+rVV10": 1.31, "r²SCAN": 1.33, "PBEsol": 1.06, "LDA": 1.05, "HSE06": 2.05}, "last_filled_and_first_empty_levels'_shifts_from_the_wurtzite_phase_eV": {"HSE06": [0.24, -0.36]}}}, "r²SCAN+rVV10_structure_of_the_wurtzite_phase": {"cell_A": [[10.112, 0.0, 0.0], [0.0, 11.677, 0.0], [0.0, 0.0, 10.475]], "fractional_positions": {"Ga": "0.9926 0.0018 0.0014; 0.1739 0.2449 0.0014; 0.9922 0.0096 0.4995; 0.1595 0.2561 0.5065; 0.9921 0.1769 0.7516; 0.1514 0.4129 0.7471; 0.9828 0.6590 0.2557; 0.9942 0.4974 0.5070; 0.9958 0.6544 0.7427; 0.3369 0.1690 0.2604; 0.5076 0.4162 0.2646; 0.5024 0.2532 0.5026; 0.5051 0.9258 0.2631; 0.5166 0.9120 0.7502; 0.8312 0.2554 0.9914; 0.6723 0.0035 0.5061; 0.8396 0.2483 0.5070; 0.6710 0.1712 0.7474; 0.8319 0.4162 0.7456; 0.6687 0.4952 0.0023; 0.8204 0.9160 0.2655; 0.6749 0.4978 0.5034; 0.8357 0.7501 0.5059; 0.6803 0.6630 0.7476", "Ca": "0.9950 0.1697 0.2333; 0.1667 0.4207 0.2440; 0.1495 0.9152 0.2348; 0.1402 0.9082 0.7556; 0.3454 0.9936 0.9901; 0.3314 0.9950 0.4929; 0.3347 0.1617 0.7349; 0.5103 0.4156 0.7463; 0.3294 0.4960 0.9961; 0.3378 0.6889 0.7421; 0.6925 0.0049 0.0008; 0.8399 0.7544 0.9845", "Ti": "0.9913 0.4945 0.9909; 0.1644 0.7389 0.0152; 0.1494 0.7448 0.4926; 0.5084 0.2550 0.0091; 0.5099 0.7443 0.0085; 0.3397 0.6660 0.2570; 0.3249 0.4981 0.5075; 0.5168 0.7504 0.4964; 0.6650 0.1686 0.2587; 0.8227 0.4185 0.2489; 0.6690 0.6666 0.2552; 0.8367 0.9247 0.7290", "N": "0.9511 0.9911 0.1757; 0.1914 0.2413 0.1810; 0.9993 0.1721 0.4502; 0.1621 0.4269 0.4604; 0.9743 0.0244 0.6805; 0.1416 0.2598 0.6903; 0.9995 0.1679 0.9461; 0.1344 0.4041 0.9428; 0.9655 0.5048 0.1775; 0.1606 0.7100 0.2028; 0.9845 0.6571 0.4407; 0.1305 0.8993 0.4587; 0.9916 0.4954 0.6924; 0.1372 0.7307 0.6640; 0.0250 0.6475 0.9309; 0.1427 0.8939 0.9891; 0.3508 0.0060 0.2256; 0.5083 0.2537 0.2081; 0.3303 0.1941 0.4483; 0.5069 0.4221 0.4538; 0.3460 0.9641 0.7223; 0.5244 0.2400 0.6764; 0.3495 0.1944 0.9508; 0.5194 0.4075 0.9673; 0.3646 0.5168 0.2213; 0.5088 0.7522 0.2061; 0.3379 0.6707 0.4510; 0.5317 0.9027 0.4468; 0.3102 0.4944 0.6833; 0.5418 0.7544 0.6706; 0.3358 0.6927 0.9687; 0.5330 0.8823 0.9367; 0.6630 0.0086 0.2203; 0.8033 0.2684 0.1823; 0.6753 0.1672 0.4419; 0.8351 0.4130 0.4361; 0.6701 0.0057 0.6943; 0.8308 0.2564 0.6936; 0.6682 0.1875 0.9348; 0.8297 0.4186 0.9363; 0.6670 0.5047 0.1987; 0.8219 0.7471 0.2113; 0.6757 0.6627 0.4389; 0.8309 0.9154 0.4533; 0.6944 0.5120 0.6814; 0.8410 0.7484 0.6960; 0.6489 0.6484 0.9353; 0.8642 0.9281 0.8975"}}, "run_times": ["one phase's search with PET-MAD, and its r²SCAN+rVV10 relaxations in our DFT code, 6 runs (96 atoms): 139 to 400 s each on 8 vCPUs (AMD EPYC, Intel Xeon).", "one route's r²SCAN+rVV10 relaxations and elastic bands in our DFT code, with starts and steps from PET-MAD (96 atoms): 451 s on 8 vCPUs (Intel Xeon).", "r²SCAN+rVV10 single points in our DFT code, with a search for lower electronic states and Bader charges (96 atoms): 1,713 s on 16 vCPUs (Intel Xeon).", "the phases, bands and saddle relaxed again in r²SCAN, in our DFT code, with steps from PET-MAD (96 atoms): 831 s on 8 vCPUs (Intel Xeon).", "r²SCAN single points in our DFT code, with a search for lower electronic states (96 atoms): 246 s on 16 vCPUs (Intel Xeon 6975P-C).", "the phases, bands and saddle relaxed again in PBEsol, in our DFT code, with steps from PET-MAD (96 atoms): 380 s on 8 vCPUs (Intel Xeon).", "PBEsol single points in our DFT code, with a search for lower electronic states (96 atoms): 93 s on 16 vCPUs (Intel Xeon).", "the phases, bands and saddle relaxed again in LDA, in our DFT code, with steps from PET-MAD (96 atoms): 772 s on 8 vCPUs (Intel Xeon).", "LDA single points in our DFT code, with a search for lower electronic states (96 atoms): 161 s on 16 vCPUs (Intel Xeon).", "HSE06 single points in our DFT code, with a search for lower electronic states (96 atoms): 2,960 s on 16 vCPUs (AMD EPYC)."]}